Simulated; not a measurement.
{"formula": "Ag4SnP10", "space_group": "R3m", "property": "Seebeck coefficient against doping and temperature", "of": {"carriers": "electrons"}, "method": {"name": "Boltzmann equation at a constant relaxation time, on HSE06's bands with spin–orbit coupling, as our own script fitted them to its levels and r²SCAN's", "program": "The DFT code and BoltzTraP2 26.3.1", "known_error": "In our tests on five undoped semimetals at 300 K, it had the wrong sign in two, and missed the measured coefficients by 8 to 79 μV/K, while it gave another, Fe₂VAl, a false gap of about 1 eV. In later tests with the DFT code on ScAs and WSi₂, whose bands overlap by over 1 eV, it had the right signs, and missed their small coefficients by up to 7 μV/K. Our only test on a doped crystal whose bands overlap by over 0.1 eV in r²SCAN was Cu₃SbSe₄, which is really a semiconductor, and there it missed measured coefficients by up to 370 μV/K."}, "notes": ["BoltzTraP2 interpolated the bands from 128 k-points that symmetry leaves distinct, and misses further points near the edges by about 1 meV.", "The undoped values hang on the gap, and the coefficient above all on the assumption that electrons and holes have the same relaxation time.", "Each mass is that of one parabolic band with as many electrons and the same conductivity or Seebeck coefficient. Those are of the electrons alone, and count the undoped crystal's own among them.", "The values without an axis are for grains of all orientations side by side.", "While one sign of carrier conducts, the coefficient depends on how the relaxation time changes with energy, and not on its length. The second set of values has scattering in proportion to the density of states, which in doped crystals missed measurements by more, nearly always falling short, and sometimes had the wrong sign.", "Doping only moves the Fermi level in the static crystal's bands, which is crude at 10²¹ per cm³. Phonon drag and polarons are left out, and whether the crystal can be so doped or so heated isn't calculated."], "caution": "Some of these results are doubtful; see the notes after them.", "structure": {"cell": {"a": 7.491, "c": 18.731}, "sites": [["Ag", "3a", 0, 0, 0], ["Ag", "9b", 0.1359, 0.8641, 0.463], ["Sn", "3a", 0, 0, 0.5859], ["P", "3a", 0, 0, 0.1308], ["P", "9b", 0.1544, 0.8456, 0.329], ["P", "9b", 0.1745, 0.8255, 0.8341], ["P", "9b", 0.1746, 0.8254, 0.9504]], "relaxed_in": "r²SCAN", "starting_structure": "a calculated one, made by putting other elements into a structure from the Materials Project or the Crystallography Open Database and relaxing it with the learned potential PET-OMat"}, "values": {"net_doping_per_cm3": [1e+18, 1e+19, 1e+20, 1e+21], "seebeck_coefficient_microvolt_per_K": {"300 K": [-52, -97, -28, null], "600 K": [-39, -94, -59, null], "900 K": [-39, -73, -95, null]}, "seebeck_coefficient_with_scattering_by_density_of_states_microvolt_per_K": {"300 K": [-92, -64, -7, null], "600 K": [-89, -86, -14, null], "900 K": [-84, -83, -23, null]}, "seebeck_coefficient_by_axis_microvolt_per_K": {"a": {"300 K": [-23, -94, -27, null], "600 K": [-7, -75, -58, null], "900 K": [-4, -45, -96, null]}, "c": {"300 K": [-124, -102, -29, null], "600 K": [-124, -133, -60, null], "900 K": [-128, -136, -93, null]}}, "conductivity_over_relaxation_time_1e18_per_ohm_m_s": {"300 K": [0.64, 1.5, 11, null], "600 K": [1.7, 2.1, 11, null], "900 K": [3.0, 3.3, 10, null]}, "conductivity_over_relaxation_time_by_axis_1e18_per_ohm_m_s": {"a": {"300 K": [0.69, 1.5, 11, null], "600 K": [1.8, 2.1, 10, null], "900 K": [3.2, 3.4, 10, null]}, "c": {"300 K": [0.55, 1.6, 12, null], "600 K": [1.4, 2.0, 12, null], "900 K": [2.5, 3.0, 11, null]}}, "undoped_seebeck_coefficient_microvolt_per_K": {"300 K": -28, "600 K": -31, "900 K": -34}, "undoped_seebeck_coefficient_with_scattering_by_density_of_states_microvolt_per_K": {"300 K": -89, "600 K": -88, "900 K": -84}, "undoped_seebeck_coefficient_by_axis_microvolt_per_K": {"a": {"300 K": 4, "600 K": 3, "900 K": 0}, "c": {"300 K": -115, "600 K": -121, "900 K": -126}}, "undoped_conductivity_over_relaxation_time_1e18_per_ohm_m_s": {"300 K": 0.61, "600 K": 1.6, "900 K": 2.9}, "undoped_conductivity_over_relaxation_time_by_axis_1e18_per_ohm_m_s": {"a": {"300 K": 0.67, "600 K": 1.8, "900 K": 3.2}, "c": {"300 K": 0.49, "600 K": 1.3, "900 K": 2.4}}, "undoped_carriers_of_each_sign_per_cm3": {"300 K": 2.6e+18, "600 K": 7.7e+18, "900 K": 1.5e+19}, "fermi_level_above_the_conduction_band_bottom_eV": {"300 K": [0.03, 0.09, 0.37, null], "600 K": [0.04, 0.08, 0.36, null], "900 K": [0.06, 0.09, 0.34, null]}, "conductivity_mass_in_electron_masses": {"300 K": [0.18, 0.19, 0.26, null], "600 K": [0.2, 0.2, 0.26, null], "900 K": [0.22, 0.22, 0.27, null]}, "seebeck_mass_in_electron_masses": {"300 K": [0.17, 0.18, 0.2, null], "600 K": [0.18, 0.18, 0.22, null], "900 K": [0.19, 0.2, 0.25, null]}, "highest_power_factor_over_relaxation_time_1e10_W_per_m_K2_s": {"300 K": 1.5, "600 K": 5.5, "900 K": 15}, "doping_at_that_power_factor_per_cm3": {"300 K": 1e+19, "600 K": 2e+20, "900 K": 2e+20}, "seebeck_coefficient_at_that_power_factor_microvolt_per_K": {"300 K": -86, "600 K": -56, "900 K": -89}, "with_a_coefficient_of_at_least_100_microvolt_per_K": {"highest_power_factor_over_relaxation_time_1e10_W_per_m_K2_s": {"300 K": 1.4, "600 K": 3.7, "900 K": 8.5}, "doping_at_that_power_factor_per_cm3": {"300 K": 9e+18, "600 K": 3e+19, "900 K": 8e+19}, "seebeck_coefficient_at_that_power_factor_microvolt_per_K": {"300 K": -101, "600 K": -100, "900 K": -100}}, "gap_of_these_bands_eV": 0.0}, "ground_state": {"method": "r²SCAN", "program": "dft", "energy_above_hull_meV_per_atom": 5, "magnetic_order": "none"}, "notes_on_the_results": {"notes": ["The bands are r²SCAN's, corrected by a fit to HSE06's own levels at 34 k-points. Near the edges the fit misses a point that is left out of it by about 1 meV, on average.", "The bands have next to no gap or overlap, against an overlap of 0.33 eV in r²SCAN with spin–orbit coupling. A narrow gap or an overlap can change much with the method, and these results with it.", "Within 0.3 eV of their bottom, the conduction bands have minima at the zone-boundary point k = (0, 0, 1.5) (one valley). Here k is in the reciprocal axes of the conventional cell. Valleys with a barrier of under 15 meV between them count as one.", "If the real crystal has a gap, even HSE06 may leave it too narrow or closed, since the structure was relaxed without one, which can move the bonds that set it.", "The undoped crystal's own electrons and holes change the coefficient by 10 μV/K or more up to 10¹⁸ per cm³ at 300 K, up to 10¹⁹ at 600 K and up to 10¹⁹ at 900 K, and the second set's often at heavier doping and lower temperature too. Those values hang on the gap, and on giving electrons and holes the same relaxation time.", "A null Seebeck coefficient at one doping is where the Fermi level would lie over 0.5 eV beyond the gap, which wasn't calculated.", "The highest power factor is sought among the dopings of 10¹⁷ to 10²¹ per cm³ that give the coefficient the carriers' own sign, and leave the Fermi level within 0.5 eV of the gap. At 600 and 900 K it is still rising at one of those limits. At 300, 600 and 900 K its coefficient is under 100 μV/K in size, so the carriers' own conduction of heat would leave a poor thermoelectric."]}, "run_times": {"this_property": ["r²SCAN+SOC single point with band energies, 6 runs (15 atoms, 6×6×6 k-mesh): from 21 s (bands at 27 k-points) to 77 s (bands at 88 k-points) on 16 vCPUs, summing to 4.7 min.", "Gaussian-process model of a hybrid's correction to the bands, 3 runs: 1 to 2 s each on 4 vCPUs (AMD EPYC), summing to 5 s.", "HSE06+SOC single point with band energies, 2 runs (15 atoms, 16 k-points, light settings): 2.8 min (bands at 12 k-points) and 11 min (bands at 18 k-points) on 16 vCPUs.", "BoltzTraP2, band interpolation and Boltzmann transport (15 atoms, 18 bands, 128 irreducible k-points): 6 s on 4 vCPUs (AMD EPYC).", "BoltzTraP2, band interpolation and search for valleys (15 atoms, 18 bands, 128 irreducible k-points): 4 s on 4 vCPUs (AMD EPYC).", "Together these used 4.9 vCPU-hours."]}}